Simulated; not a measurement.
{"formula": "Ca2RuSn3", "space_group": "P6_3/mmc", "property": "plasma frequency and Fermi velocity", "method": {"name": "r²SCAN", "program": "The DFT code and BoltzTraP2 26.3.1", "known_error": "In our tests on 28 metals, its plasma frequencies missed the measured ones by 13% in the median and were mostly too high, most of all in the magnets Fe and FeSn, at 1.7 and 2.6 times the measured."}, "notes": ["BoltzTraP2 interpolated the bands from 162 irreducible k-points. The sums over the Fermi surface are at 300 K, without spin–orbit coupling. The plasma frequency is Drude's, unscreened. All electrons are taken to have one mean free path λ, which isn't calculated. Correlations that make electrons heavier are left out."], "caution": "Some of these results are doubtful; see the notes after them.", "structure": {"cell": {"a": 6.047, "c": 8.839}, "sites": [["Ca", "4f", "1/3", "2/3", 0.054], ["Ru", "2a", 0, 0, 0], ["Sn", "6h", 0.834, 0.668, 0.25]], "relaxed_in": "r²SCAN", "starting_structure": "a calculated one from the Alexandria database"}, "values": {"plasma_frequency_eV": 1.06, "rms_fermi_velocity_1e5_m_per_s": 2.64, "resistivity_times_mean_free_path_1e-16_ohm_m2": 138, "lowest_plasma_frequency_eV": 0.99, "highest_plasma_frequency_eV": 1.1, "resistivity_times_mean_free_path_along_best_axis_1e-16_ohm_m2": 124, "resistivity_times_mean_free_path_along_worst_axis_1e-16_ohm_m2": 146}, "ground_state": {"method": "r²SCAN", "program": "dft", "energy_above_hull_meV_per_atom": 71, "magnetic_order": "none"}, "notes_on_the_results": {"notes": ["The plasma frequency is 1.10 eV in the ab plane and 0.99 along c, with a root mean square of 1.06. On their own k-mesh, these sums have 0.15 states per eV and atom at the Fermi level.", "The resistivity times λ is 146 × 10⁻¹⁶ Ω m² in the ab plane and 124 along c, with a harmonic mean of 138.", "In this method it has few carriers, whose number rests on a slight overlap of the bands, so these figures are only rough.", "The remaining notes are on the crystal's structure and ground state.", "The ground state's bands, in r²SCAN, touch or overlap only slightly, and that functional can close a real gap."]}, "run_times": {"this_property": ["r²SCAN single point with band energies (12 atoms, 245 k-points, bands at 40 k-points): 22 s on 4 vCPUs (AMD EPYC).", "r²SCAN single point with band energies, 4 runs (12 atoms, 245 k-points): from 11 s (bands at 80 k-points) to 34 s (bands at 320 k-points) on 16 vCPUs, summing to 94 s.", "BoltzTraP2, band interpolation and Boltzmann transport, 3 runs (12 atoms): from 2 s (4 bands, 40 irreducible k-points) to 3 s (5 bands, 162 irreducible k-points) on 4 vCPUs (AMD EPYC), summing to 8 s.", "Together these used 27 vCPU-minutes."]}}